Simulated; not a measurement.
{"formula": "Ag2ReCl6", "space_group": "R-3", "property": "effective masses", "method": {"name": "r²SCAN+rVV10 without spin–orbit coupling or phonons, as the bare bands' conductivity masses, averaged over each edge's carriers at 300 K", "program": "The DFT code and BoltzTraP2 26.3.1", "known_error": "We have no test on magnets, whose masses depend strongly on the functional."}, "notes": ["A carrier's mass is the harmonic mean over directions.", "The distance to the next band is the least at one k-point, among the states within 0.1 eV of the edge.", "The masses are averaged over magnetic domains.", "Spin–orbit coupling on its heavy atoms can change the masses markedly.", "The moments are held in their order, which a real crystal may have lost at 300 K. Another order, even of nearly the same energy, can halve or double a heavy mass.", "The remaining notes are on the crystal's structure and ground state.", "Without a U, the gap in r²SCAN+rVV10 of a compound with moments on an open d shell can be several times too narrow.", "With spin–orbit coupling a gap in r²SCAN+rVV10 is usually too narrow, so it needn't be nearer the real one than the gap without.", "The magnetic orders were compared without spin–orbit coupling, which is strong on Re, and can change which is lowest.", "r²SCAN+rVV10 can choose the wrong magnetic order, or give one to a crystal that really has none."], "caution": "Some of these results are doubtful; see the notes after them.", "values": {"electron_mass_mₑ": 2.7, "electron_masses_by_direction_mₑ": {"in the ab plane": 2.6, "along c": 2.8}, "electron_density_of_states_mass_mₑ": 4.1, "effective_density_of_conduction_states_at_300_K_per_cm3": 2.1e+20, "distance_to_the_next_conduction_band_of_its_spin_eV": 0.09, "hole_mass_mₑ": 2.3, "hole_masses_by_direction_mₑ": {"in the ab plane": 2.3, "along c": 2.3}, "hole_density_of_states_mass_mₑ": 2.9, "effective_density_of_valence_states_at_300_K_per_cm3": 1.3e+20, "distance_to_the_next_valence_band_of_its_spin_eV": 0.14}, "structure": {"cell": {"a": 6.497, "c": 16.615}, "sites": [["Ag", "6c", 0, 0, 0.2372], ["Re", "3a", 0, 0, 0], ["Cl", "18f", 0.0142, 0.399, 0.7485]], "relaxed_in": "r²SCAN+rVV10", "starting_structure": "a measured one from the Crystallography Open Database"}, "ground_state": {"method": "r²SCAN+rVV10", "program": "dft", "energy_above_hull_meV_per_atom": 0, "magnetic_order": "antiferromagnetic"}, "notes_on_the_results": {"notes": ["The gap of these bands, 1.46 eV, is well under HSE06's, 2.53, so their edges may be other states than the real ones, or have other shapes.", "The magnetic cell is twice as large as the crystal's primitive cell. That folds the bands, so the next band can be the same one, brought from another wavevector.", "The remaining notes are on the crystal's structure and ground state.", "The crystal's relaxation moved far from the starting structure.", "In its magnetic order, a distortion strains the crystal by up to 0.4% and shifts atoms by up to 0.02 Å, which is averaged out in the structure that is given."]}, "run_times": {"this_property": ["r²SCAN+rVV10 single point with band energies, 5 runs (18 atoms, 108 k-points, spin-polarised): from 27 s (bands at 71 k-points) to 74 s (bands at 320 k-points) on 16 vCPUs (AMD EPYC), summing to 4.6 min.", "BoltzTraP2, band interpolation and Boltzmann transport (18 atoms, 12 bands, 588 irreducible k-points): 8 s on 4 vCPUs (Intel Xeon).", "Together these used 74 vCPU-minutes."]}}